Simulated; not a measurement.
{"material": "amorphous Zn₆₃Hf₂₈Ga₉ oxide", "family": "amorphous oxide semiconductors", "design": {"base": "Zn", "second": "Hf", "second_percent": 28, "third": "Ga", "third_percent": 9, "fourth": null, "fourth_percent": 0}, "nominal_atomic_percent": {"Ga": 3.87, "Hf": 12.04, "O": 56.99, "Zn": 27.1}, "method": "One cell of this glass, which learned potentials quenched from the melt and DFT then relaxed. One cell's values scatter about the glass's. Springs kept the hot anions from pairing. So fast a quench leaves more disorder than a real glass has, and the composition may really crystallise or unmix. VASP then calculated the cells in r²SCAN+rVV10 at one k-point, without spin. A cell counts as relaxed if no force is over 0.15 eV/Å. A learned potential proposes how the ions follow a strain or a field, and directions in which it slides are pinned. That can leave one cell's modulus a fifth too high. The moduli are Voigt's averages, an upper bound. Neighbours are counted within 1.32 times the cation's usual distance to its three nearest anions, and their means are over the cations. The mean bond length averages each kind of bond's median. The formation energy is from the elements' crystals and molecules, whose runs had their own cutoff and k-meshes, with no correction. The electrons' responses are plain r²SCAN's. ε∞ is from our DFT code, by perturbation theory on a 3×3×3 mesh, with the cells as VASP had relaxed them. The ions' part of κ is VASP's, with Born charges from a finite field at one k-point. The spectrum is VASP's, of independent electrons on a 3×3×3 mesh, with the empty bands raised by HSE06's shift. Tauc's line is fitted where α is 30,000 to 200,000 per cm, and no gap is given where it ends well below the cells' lowest transitions. The index is at 633 nm, from our DFT code's ε∞, with that spectrum's dispersion.", "check_against_measurements": {"summary": "Against measurements on dense films and bulk glasses of oxides and oxynitrides, this method's mean error, and its root-mean-square error in a change, were: density 1% low and 5% (45 cases); Young's modulus 18% low and 21% (29 cases); index 1% high and 3% (34 cases); dielectric constant κ 3% low and 37% (76 cases); Tauc gap 13% low and 23% (31 cases, and 1 with no value). Over amorphous materials of all sorts, they were 1% high and 2% for 50 bond lengths, and 1% high and 13% for 53 coordination numbers. No formation energy or thermal conductivity was compared. Those cases had ε∞ from VASP's finite field at one k-point, so the index and κ with our DFT code's ε∞ haven't been compared with measurements.", "properties": {"density": {"bar": "met", "least_change_taken_as_resolved": "12%"}, "Young's modulus": {"bar": "missed, with an error in a change of 21% (23% among films), against a bar of 11% and 64% for predicting no change", "least_change_taken_as_resolved": "26%"}, "refractive index": {"bar": "missed, with an error in a change of 4.1% among films, against a bar of 3.5% and 19% for predicting no change", "least_change_taken_as_resolved": "7%"}, "dielectric constant κ": {"bar": "missed, with an error in a change of 37% (45% among films), against a bar of 15% and 90% for predicting no change", "least_change_taken_as_resolved": "57%"}, "mean bond length": {"bar": "missed, with an error in a change of 2.7% among films, against a bar of 2% and 22% for predicting no change", "least_change_taken_as_resolved": "4%"}, "mean coordination number": {"bar": "missed, with an error in a change of 13% (15% among films), against a bar of 10% and 69% for predicting no change", "least_change_taken_as_resolved": "17%"}}}, "atoms_in_the_cell": {"Ga": 4, "Hf": 12, "O": 57, "Zn": 27}, "density_g_per_cm3": 6.952, "youngs_modulus_gpa": 106.281, "mean_coordination": 4.837, "mean_bond_length_angstrom": 2.031, "formation_energy_ev_per_atom": -2.356, "static_dielectric_constant": 15.007, "refractive_index": 2.047, "bulk_modulus_gpa": 112.493, "shear_modulus_gpa": 39.582, "electronic_dielectric_constant": 4.055, "hse06_gap_between_levels_at_gamma_ev": 3.609, "failures": [], "structure_from_the_learned_potential": {"cubic_cell_side_angstrom": 10.708, "positions_angstrom": {"Ga": [[8.696, 1.585, 0.73], [6.002, 0.42, 6.561], [5.439, 3.5, 6.894], [1.903, 10.288, 2.234]], "Hf": [[2.224, 4.426, 5.978], [5.88, 4.347, 0.489], [4.021, 1.748, 1.18], [9.107, 6.377, 0.411], [1.01, 0.148, 10.06], [10.68, 7.011, 5.657], [4.474, 7.876, 2.032], [8.111, 3.922, 8.973], [0.418, 3.714, 0.632], [4.392, 6.49, 8.05], [9.818, 3.673, 6.216], [8.287, 3.817, 3.324]], "O": [[10.328, 10.217, 8.787], [5.487, 10.154, 5.08], [9.357, 2.524, 7.991], [9.461, 10.014, 4.592], [4.878, 0.257, 0.264], [4.597, 7.192, 3.94], [2.922, 7.284, 0.926], [9.401, 7.83, 6.909], [5.606, 5.373, 6.95], [8.793, 7.911, 1.744], [0.094, 7.068, 9.736], [10.456, 1.8, 10.532], [9.817, 2.914, 2.048], [7.664, 10.53, 6.985], [1.468, 4.057, 9.55], [1.313, 8.492, 5.937], [8.057, 5.327, 1.971], [6.74, 4.555, 4.402], [9.299, 2.439, 4.742], [1.759, 6.103, 4.777], [4.672, 2.867, 10.332], [4.368, 5.322, 9.825], [6.447, 2.962, 8.36], [8.843, 0.075, 1.849], [7.503, 3.025, 0.174], [2.058, 1.389, 8.932], [0.988, 2.894, 6.588], [7.356, 7.509, 4.999], [0.734, 9.437, 1.05], [9.7, 4.571, 10.094], [0.962, 0.396, 3.553], [3.837, 4.211, 4.728], [5.774, 2.103, 5.773], [9.465, 5.094, 4.598], [4.891, 0.438, 8.071], [5.026, 5.837, 1.711], [3.266, 9.332, 2.997], [8.332, 4.768, 7.161], [8.313, 8.022, 9.994], [5.204, 3.296, 2.088], [7.757, 0.489, 10.111], [2.606, 5.798, 7.572], [2.202, 0.912, 0.984], [2.43, 3.693, 1.387], [3.83, 1.492, 3.262], [6.07, 8.505, 1.128], [7.236, 5.578, 10.083], [2.365, 9.346, 9.27], [2.524, 0.087, 6.066], [0.267, 5.313, 6.797], [3.614, 3.272, 7.281], [5.051, 8.05, 9.099], [1.169, 3.717, 4.104], [0.167, 5.566, 1.441], [4.052, 7.965, 6.586], [10.303, 7.471, 3.778], [7.331, 2.036, 3.061]], "Zn": [[0.48, 5.528, 3.317], [7.286, 5.77, 5.892], [0.861, 5.696, 8.643], [8.334, 9.091, 5.886], [9.962, 9.209, 2.663], [2.938, 7.58, 4.973], [8.437, 0.69, 3.782], [0.674, 10.244, 5.263], [1.508, 7.99, 10.623], [3.193, 1.33, 7.362], [5.101, 5.247, 3.659], [9.663, 8.404, 8.691], [4.347, 9.792, 9.525], [8.732, 0.56, 8.4], [0.582, 2.557, 8.492], [0.204, 2.127, 3.575], [8.338, 6.947, 3.363], [5.586, 8.266, 5.29], [2.585, 9.213, 7.305], [3.167, 5.396, 0.798], [2.89, 3.281, 3.305], [3.324, 3.657, 9.179], [7.804, 9.495, 0.691], [5.608, 2.344, 3.865], [6.478, 7.48, 10.158], [3.708, 10.696, 4.505], [6.036, 1.363, 9.585]]}}, "structure_relaxed_by_dft": {"cubic_cell_side_angstrom": 10.679, "positions_angstrom": {"Ga": [[8.694, 1.535, 0.713], [5.984, 0.43, 6.555], [5.422, 3.529, 6.814], [1.881, 10.249, 2.259]], "Hf": [[2.227, 4.435, 5.99], [5.978, 4.39, 0.55], [3.997, 1.812, 1.165], [9.027, 6.292, 0.406], [1.051, 0.116, 10.029], [0.053, 7.069, 5.671], [4.448, 7.831, 2.036], [8.093, 3.877, 8.887], [0.41, 3.678, 0.614], [4.369, 6.529, 8.013], [9.809, 3.659, 6.135], [8.185, 3.759, 3.255]], "O": [[10.343, 10.181, 8.729], [5.487, 10.155, 5.042], [9.353, 2.5, 7.913], [9.462, 9.99, 4.619], [4.895, 0.317, 0.287], [4.646, 7.18, 3.938], [2.85, 7.229, 1.004], [9.395, 7.778, 6.937], [5.575, 5.403, 6.92], [8.676, 7.675, 1.852], [0.06, 7.005, 9.743], [10.452, 1.768, 10.484], [9.749, 2.846, 2.001], [7.644, 10.507, 6.984], [1.483, 4.045, 9.534], [1.329, 8.548, 5.985], [7.796, 5.054, 1.741], [6.715, 4.53, 4.408], [9.236, 2.425, 4.692], [1.811, 6.131, 4.771], [4.704, 2.934, 10.319], [4.368, 5.397, 9.794], [6.427, 2.946, 8.267], [8.801, 10.666, 1.842], [7.479, 2.935, 0.061], [2.097, 1.394, 8.946], [0.999, 2.886, 6.581], [7.356, 7.519, 5.07], [0.7, 9.399, 1.061], [9.677, 4.514, 10.034], [0.996, 0.451, 3.574], [3.818, 4.174, 4.724], [5.734, 2.094, 5.734], [9.377, 5.12, 4.43], [4.875, 0.453, 8.062], [5.0, 5.833, 1.719], [3.19, 9.23, 3.087], [8.333, 4.732, 7.078], [8.308, 8.017, 10.059], [5.232, 3.295, 2.102], [7.75, 0.436, 10.071], [2.569, 5.831, 7.569], [2.218, 0.864, 0.981], [2.41, 3.656, 1.401], [3.791, 1.489, 3.234], [5.99, 8.501, 1.068], [7.233, 5.565, 9.925], [2.394, 9.296, 9.29], [2.522, 0.146, 6.072], [0.268, 5.305, 6.711], [3.605, 3.32, 7.268], [5.094, 8.098, 8.997], [1.101, 3.745, 4.148], [0.062, 5.492, 1.468], [4.019, 7.983, 6.538], [10.398, 7.531, 3.78], [7.292, 1.951, 3.032]], "Zn": [[0.512, 5.568, 3.314], [7.255, 5.777, 5.902], [0.83, 5.662, 8.612], [8.35, 9.075, 5.928], [9.899, 9.104, 2.576], [2.924, 7.69, 4.863], [8.408, 0.633, 3.781], [0.671, 10.291, 5.29], [1.483, 7.925, 10.615], [3.208, 1.382, 7.36], [5.072, 5.235, 3.676], [9.638, 8.381, 8.721], [4.388, 9.798, 9.542], [8.742, 0.561, 8.371], [0.596, 2.532, 8.473], [0.172, 2.138, 3.538], [8.429, 6.891, 3.556], [5.582, 8.271, 5.287], [2.63, 9.242, 7.318], [3.194, 5.352, 0.781], [2.814, 3.241, 3.343], [3.36, 3.704, 9.169], [7.679, 9.491, 0.684], [5.569, 2.303, 3.838], [6.467, 7.448, 10.074], [3.692, 0.017, 4.511], [6.048, 1.417, 9.583]]}}, "run_times": ["r²SCAN response to a field in our DFT code, 4 runs (100 atoms): 30 to 51 s each on one H100."]}